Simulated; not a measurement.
{"formula": "NaCrSi2O6", "space_group": "C2/c", "property": "the elastic constants, and the bulk, shear and Young's moduli", "method": {"name": "small strains, starting from the crystal as relaxed in vdW-DF3-opt2", "program": "VASP 6.6.1", "run_in": "vdW-DF3-opt2", "as_run": ["VASP strained the relaxed crystal, in vdW-DF3-opt2."], "in_general": "The cell is strained slightly along each independent direction, its atoms are relaxed, and the elastic constants are read from the stresses, in the ground state's own method and magnetic order. The moduli are Hill's means for a dense polycrystal at 0 K. They say how a perfect crystal gives at first, and nothing of when it yields or breaks. Our DFT code, VASP or ABINIT gives the forces and stresses, and our own scripts fit the constants to them. Outside our DFT code they also relax the atoms, and they correct VASP's stress for its cutoff."}, "notes": ["VASP strained the relaxed crystal, in vdW-DF3-opt2."], "structure": {"cell": {"a": 9.623, "b": 8.699, "c": 5.278, "beta": 107.35}, "sites": [["Na", "4e", 0, 0.1992, 0.25], ["Cr", "4e", 0, 0.5911, 0.25], ["Si", "8f", 0.2073, 0.0927, 0.7674], ["O", "8f", 0.1135, 0.419, 0.1368], ["O", "8f", 0.1393, 0.2614, 0.6928], ["O", "8f", 0.1452, 0.0121, 0.9943]], "relaxed_in": "vdW-DF3-opt2", "starting_structure": "a measured one from the Crystallography Open Database"}, "values": {"bulk_modulus_in_GPa": 122, "shear_modulus_in_GPa": 72, "Young's_modulus_in_GPa": 182}, "notes_on_the_results": {"notes": ["Elastic constants in GPa (atoms relaxed under strains of about 1%, x along a and y in the plane of a and b): C₁₁ = 224, C₁₂ = 89.7, C₁₃ = 58.5, C₂₂ = 205, C₂₃ = 61.0, C₃₃ = 275, C₄₄ = 66.4, C₅₅ = 49.9, C₆₆ = 96.8, C₁₅ = 16.2, C₂₅ = 11.8, C₃₅ = 16.5, C₄₆ = −1.7.", "A polycrystal, by Hill's mean: bulk modulus 122 GPa, shear modulus 72.5 GPa, Young's modulus 182 GPa, Poisson's ratio 0.25."]}, "run_times": {"this_calculation": ["The learned potential PET-OMat, finite-difference Hessian to precondition DFT's relaxation, 9 runs (20 atoms): 10 to 13 s each on 4 vCPUs (AMD EPYC), summing to 1.8 min.", "VASP, vdW-DF3-opt2 relaxation in a fixed cell for the elastic constants, 9 runs (20 atoms, 90 k-points, spin-polarised): from 3.9 min (2 steps) to 11 min (4 steps) on 32 vCPUs (AMD EPYC), summing to 71 min.", "Together these used 38 vCPU-hours."]}}